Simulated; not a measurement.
{"formula": "Fr3Cu2Cl8", "space_group": "C2/m", "property": "relaxed structure and formation energy", "method": {"name": "r²SCAN+rVV10", "program": "dft", "known_error": "On compounds with a large volume per atom in our tests, it missed measured formation enthalpies by 0.06 eV per atom and volumes by 1.7% on average."}, "notes": ["A learned potential took the relaxation's first steps, and DFT finished it. No distortion of lower symmetry was looked for, except any that an order of spins or orbitals brings, so the crystal may be unstable against one.", "The values with spin–orbit coupling rest on a further run, with no atom moved and the spins started along c. All the others leave it out.", "The hull is built from a list of measured and predicted phases of these elements, in the same method. Most of those were relaxed by a learned potential and then loosely by DFT, which in a few left the potential's cell as it was.", "The states at the Fermi level are averaged over about 0.1 eV.", "A label such as Fr1 counts that element's sites, in the structure's order.", "The formation energy is relative to bcc Fr (a calculated form, as the solid has never been made), fcc Cu and Cl₂ molecules.", "Nearly all the compounds of Fr from which the hull is built are copies of like elements' compounds, so a missing competing phase is likelier than usual.", "r²SCAN binds monovalent Cu in halides too weakly against divalent Cu and the metal, by 0.3 to 0.5 eV for each Cu atom in our tests against measurement. So it makes the real CuCl, CuBr and CuI unstable, and halides with less Cu too stable.", "Francium has no stable isotope, so this crystal is radioactive.", "Without a U, r²SCAN+rVV10 can turn an insulating oxide or halide with moments into a metal.", "r²SCAN+rVV10 can give a metal moments that are too large, or that the real one lacks, and can choose the wrong order."], "caution": "Some of these results are doubtful; see the notes after them.", "values": {"formation_energy_eV_per_atom": -1.433, "energy_above_hull_meV_per_atom": 58, "band_gap_eV": 0.0, "states_at_fermi_level_per_eV_per_atom": 0.22, "unenhanced_sommerfeld_coefficient_mJ_per_K2_per_mol_of_atoms": 0.52, "density_g_per_cm3": 4.37, "volume_Å3_per_atom": 31.53, "magnetic_order": "antiferromagnetic", "kind_of_order_is_decided_in_this_method": false, "net_moment_μB_per_formula_unit": 0.0, "formation_energy_with_spin_orbit_eV_per_atom": -1.434, "band_gap_with_spin_orbit_eV": 0.0, "states_at_fermi_level_with_spin_orbit_per_eV_per_atom": 0.22, "dimensions_of_bonding": 3, "is_polar": false, "nearest_neighbours_Å": {"Cu–Cl": 2.19, "Fr–Cl": 3.53}, "neighbours": {"Fr1": "12 Cl at 3.57 to 4.18 Å", "Fr2": "10 Cl at 3.53 to 3.65 Å", "Cu": "4 Cl (1 at 2.19, 1 at 2.20 and 2 at 2.23 Å) [CuCl₄ tetrahedron, angles 102 to 133°]", "Cl1": "1 Cu at 2.20 Å and 4 Fr (2 at 3.56, 1 at 3.63 and 1 at 3.64 Å)", "Cl2": "1 Cu at 2.19 Å and 4 Fr (1 at 3.53, 2 at 4.02 and 1 at 4.18 Å)", "Cl3": "1 Cu at 2.23 Å and 4 Fr at 3.57 to 3.65 Å"}, "lowest_mixture_of_other_formulas": [{"formula": "FrCuCl3", "space_group": "P6_122", "share_of_atoms": 0.577, "formation_energy_eV_per_atom": -1.452, "structure_is_by_analogy": true}, {"formula": "Fr2CuCl4", "space_group": "Cmce", "share_of_atoms": 0.269, "formation_energy_eV_per_atom": -1.689, "structure_is_by_analogy": true}, {"formula": "FrCl3", "space_group": "Pnma", "share_of_atoms": 0.154, "formation_energy_eV_per_atom": -1.294, "structure_is_by_analogy": true}], "energy_above_that_mixture_meV_per_atom": 58}, "structure": {"cell": {"a": 12.199, "b": 7.056, "c": 10.792, "beta": 118.06}, "sites": [["Fr", "2a", 0, 0, 0], ["Fr", "4i", 0.2146, 0, 0.6237], ["Cu", "4i", 0.3931, 0, 0.216], ["Cl", "4i", 0.2854, 0, 0.3317], ["Cl", "4i", 0.3393, 0, 0.9922], ["Cl", "8j", 0.0049, 0.2365, 0.2954]], "relaxed_in": "r²SCAN+rVV10", "before_relaxation": {"source": "a guess, made by putting other elements into another crystal's structure, with its cell estimated from like compounds, by learned potentials and a fit to DFT's volumes", "space_group": "R-3m", "cell": {"a": 7.081, "c": 29.167}, "sites": [["Fr", "3a", 0, 0, 0], ["Fr", "6c", 0, 0, 0.2075], ["Cu", "6c", 0, 0, 0.405], ["Cl", "6c", 0, 0, 0.3285], ["Cl", "18h", 0.1647, 0.8353, 0.1018]]}}, "notes_on_the_results": {"notes": ["The crystal's relaxation began in space group R-3m with 13 atoms in the primitive cell, and didn't keep that symmetry.", "No other structure of this formula was found to lie lower.", "The magnetic order is undecided, since the lowest states are too close to rank with confidence.", "Against the structure on which the magnetic orders were first compared, the lowest one's relaxation strains the crystal by up to 6.1% and shifts atoms by up to 0.28 Å."]}, "run_times": {"relaxation_and_ground_state": ["The learned potential PET-MAD, first guess at the structure, which DFT may not use (13 atoms): 13 s on 4 vCPUs (AMD EPYC).", "r²SCAN+rVV10 single point, 7 runs (13 atoms): from 28 s (49 k-points, light settings) to 1.9 min (25 k-points, spin-polarised) on 4 vCPUs (Intel Xeon), summing to 6.5 min.", "r²SCAN+rVV10 single point, 19 runs (spin-polarised): from 10 s (13 atoms, 36 k-points, light settings) to 12 min (26 atoms, 128 k-points) on 16 vCPUs, summing to 33 min.", "r²SCAN+rVV10 relaxation, 3 runs (spin-polarised): from 1.9 min (26 atoms, 48 k-points, 2 steps) to 4.8 min (26 atoms, 48 k-points, 11 steps) on 16 vCPUs, summing to 11 min.", "r²SCAN+rVV10 single point with band energies (26 atoms, 128 k-points, bands at 120 k-points, spin-polarised): 5.4 min on 16 vCPUs (Intel Xeon).", "r²SCAN+rVV10 single point with density of states (26 atoms, 24 k-points, 192-point k-mesh for the density of states, spin-polarised): 47 s on 16 vCPUs (AMD EPYC).", "r²SCAN+rVV10+SOC single point with density of states (26 atoms, 24 k-points, 192-point k-mesh for the density of states): 69 min on 16 vCPUs (Intel Xeon).", "Together these used 32 vCPU-hours."]}}